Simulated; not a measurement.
{"formula": "Eu2PdH6", "space_group": "I4/mmm", "property": "magnetic ground state among collinear orders", "method": {"name": "r²SCAN", "program": "dft", "known_error": "On compounds whose moments are Eu's in our tests, it told rightly whether a magnet has a net moment or is an antiferromagnet in 40 of 65, gave a net moment to 25 of the 51 antiferromagnets, and gave moments to all 6 that have no magnetic order. Its competing phases and elements may have used any of our builds. Put on one zero, their energies agreed within 0.13 meV per atom in nine of ten, but about one magnetic run in fifty ended in another state."}, "notes": ["The moments are spins alone, and a site's is that within a sphere whose radius is about 0.4 of its atom's shortest bond.", "The polarisation is averaged over about 0.1 eV.", "Eu's filled 4f levels lie too high, and can add states of one spin at the Fermi level, so the polarisation may be far too large.", "r²SCAN puts Eu's filled 4f levels too high, which narrows the gap of a compound of divalent Eu or closes it, and its volume can be 5% too small.", "r²SCAN can choose the wrong magnetic order in a metal."], "caution": "Some of these results are doubtful; see the notes after them.", "structure": {"cell": {"a": 3.784, "c": 13.559}, "sites": [["Eu", "4e", 0, 0, 0.353], ["Pd", "2a", 0, 0, 0], ["H", "4c", 0, 0.5, 0], ["H", "4d", 0, 0.5, 0.25], ["H", "4e", 0, 0, 0.1253]], "relaxed_in": "r²SCAN", "starting_structure": "a calculated one, made by putting other elements into a structure from the Materials Project or the Crystallography Open Database and relaxing it with the learned potential PET-OMat"}, "values": {"magnetic_order": "ferromagnetic", "kind_of_order_is_decided_in_this_method": false, "net_moment_μB_per_formula_unit": 13.8, "magnetisation_T": 1.66, "site_moments_μB": {"Eu": 6.55, "Pd": 0.05}, "spin_polarisation_at_fermi_level_percent": 84, "list_of_orders": [{"order": "parallel spins", "energy_meV_per_magnetic_atom": 0}, {"order": "spins opposed in none of the Eu–Eu pairs at 3.78 Å, none at 3.87 Å and all at 3.99 Å", "energy_meV_per_magnetic_atom": 2.8}, {"order": "spins opposed in half of the Eu–Eu pairs at 3.78 Å, half at 3.87 Å and none at 3.99 Å", "energy_meV_per_magnetic_atom": 3.4}, {"order": "spins opposed in none of the Eu–Eu pairs at 3.78 Å, all at 3.87 Å and all at 3.99 Å", "energy_meV_per_magnetic_atom": 4.8}, {"order": "spins opposed in all of the Eu–Eu pairs at 3.78 Å, half at 3.87 Å and none at 3.99 Å", "energy_meV_per_magnetic_atom": 9.8}]}, "ground_state": {"method": "r²SCAN", "program": "dft", "energy_above_hull_meV_per_atom": 0}, "notes_on_the_results": {"notes": ["By their coarse meshes of k-points, the list's energies can be several meV off.", "The magnetic order is undecided, since the lowest states are too close to rank with confidence. One of them has opposed spins and no net moment, and the values are for another.", "This is the lowest state found from nine collinear starts. The list's distances and energies, per Eu, are from rougher runs with fewer k-points, on the structure relaxed from parallel spins. With the full k-points, and relaxed only where that promised a gain, the best other state lies 0.5 meV per Eu higher. The list leaves out further states, from +4.9 up."]}}